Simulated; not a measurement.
{"formula": "CsKBa2I6", "space_group": "R3", "property": "relaxed structure and formation energy", "method": {"name": "r²SCAN+rVV10", "program": "our DFT code"}, "notes": ["A learned potential took the relaxation's first steps, and DFT finished it. No distortion of lower symmetry was looked for, except any that an order of spins or orbitals brings, so the crystal may be unstable against one.", "The values with spin–orbit coupling rest on a further run, with no atom moved. All the others leave it out. In our tests on six compounds, our DFT code and VASP differed by 0.01 eV per atom on average in the coupling's effect on the formation energy.", "The hull is built from a list of measured and predicted phases of these elements, in the same method. Most of those were relaxed by a learned potential and then loosely by DFT, which in a few left the potential's cell as it was.", "A label such as Ba1 counts that element's sites, in the structure's order.", "The formation energy is relative to bcc Cs, bcc K, bcc Ba and solid I₂.", "Our list of phases has no other structure of this formula, so none was compared.", "The gap of a halide in r²SCAN+rVV10 is typically 25 to 35% too narrow, by our tests.", "With spin–orbit coupling a gap in r²SCAN+rVV10 is usually too narrow, so it needn't be nearer the real one than the gap without."], "values": {"formation_energy_eV_per_atom": -1.879, "energy_above_hull_meV_per_atom": 91, "cohesive_energy_eV_per_atom": 3.37, "band_gap_eV": 4.53, "gap_is_direct": true, "least_direct_gap_eV": 4.53, "density_g_per_cm3": 3.74, "volume_Å3_per_atom": 53.6, "magnetic_order": "none", "formation_energy_with_spin_orbit_eV_per_atom": -1.863, "band_gap_with_spin_orbit_eV": 4.25, "least_direct_gap_with_spin_orbit_eV": 4.25, "dimensions_of_bonding": 3, "is_polar": true, "nearest_neighbours_Å": {"Ba–I": 3.39, "K–I": 3.52, "Cs–I": 3.75}, "neighbours": {"Cs": "6 I (3 at 3.75 and 3 at 3.95 Å)", "K": "6 I (3 at 3.52 and 3 at 3.58 Å) [KI₆ octahedron, angles 77 to 107°]", "Ba1": "6 I (3 at 3.41 and 3 at 3.44 Å) [BaI₆ octahedron, angles 81 to 102°]", "Ba2": "6 I (3 at 3.39 and 3 at 3.45 Å) [BaI₆ octahedron, angles 82 to 97°]", "I1": "2 Ba at 3.41 and 3.45 Å, 1 K at 3.52 Å and 1 Cs at 3.95 Å", "I2": "2 Ba at 3.39 and 3.44 Å, 1 K at 3.58 Å and 1 Cs at 3.75 Å"}, "lowest_mixture_of_other_formulas": [{"formula": "CsBa2I5", "space_group": "P2_1/c", "share_of_atoms": 0.8, "formation_energy_eV_per_atom": -2.039, "structure_is_by_analogy": true}, {"formula": "KI", "space_group": "Fm-3m", "share_of_atoms": 0.2, "formation_energy_eV_per_atom": -1.693, "structure_is_from": "the Materials Project"}], "energy_above_that_mixture_meV_per_atom": 91}, "structure": {"cell": {"a": 9.048, "c": 22.68}, "sites": [["Cs", "3a", 0, 0, 0], ["K", "3a", 0, 0, 0.483], ["Ba", "3a", 0, 0, 0.2734], ["Ba", "3a", 0, 0, 0.7814], ["I", "9b", 0.0237, 0.3729, 0.5408], ["I", "9b", 0.0241, 0.6107, 0.0401]], "relaxed_in": "r²SCAN+rVV10", "before_relaxation": {"source": "a calculated one from the Alexandria database", "space_group": "R3", "cell": {"a": 9.135, "c": 23.666}, "sites": [["Cs", "3a", 0, 0, 0], ["K", "3a", 0, 0, 0.4879], ["Ba", "3a", 0, 0, 0.2811], ["Ba", "3a", 0, 0, 0.7888], ["I", "9b", 0.0186, 0.3748, 0.545], ["I", "9b", 0.0224, 0.6084, 0.0461]]}}, "notes_on_the_results": {"notes": ["Through its 6 I, each Ba shares corners with 6 Ba (Ba–I–Ba 135 to 147°). That count leaves out Cs and K.", "No moments survive from a start with parallel spins.", "The band gap is direct, at Γ."], "on_the_method": {"known_error": "On compounds with a large volume per atom in our tests, it missed measured formation enthalpies by 0.06 eV per atom and volumes by 1.7% on average. Its competing phases and elements may have used any of our builds. Put on one zero, their energies agreed within 0.13 meV per atom in nine of ten, but about one magnetic run in fifty ended in another state."}}, "run_times": {"relaxation_and_ground_state": ["The learned potential PET-MAD, first guess at the structure, which DFT may not use (10 atoms): 10 s on 4 vCPUs (Intel Xeon).", "Our DFT code, r²SCAN+rVV10 single point, 2 runs (10 atoms, 16 k-points): 11 s and 25 s (spin-polarised) on 4 vCPUs (Intel Xeon).", "Our DFT code, r²SCAN+rVV10 relaxation (10 atoms, 16 k-points, 6 steps): 32 s on 4 vCPUs (Intel Xeon).", "Our DFT code, r²SCAN+rVV10 relaxation (10 atoms, 4×4×4 k-mesh, 2 steps): 13 s on 16 vCPUs (Intel Xeon).", "Our DFT code, r²SCAN+rVV10 single point with band energies (10 atoms, 16 k-points, bands at 43 k-points): 22 s on 16 vCPUs (Intel Xeon).", "Our DFT code, r²SCAN+rVV10 single point with band energies (10 atoms, 16 k-points, bands at 3 k-points): 14 s on 4 vCPUs (Intel Xeon).", "Our DFT code, r²SCAN+rVV10+SOC single point with band energies, 2 runs (10 atoms, 16 k-points): 14 s (bands at 8 k-points) and 27 s (with a search for the band edges over many further k-points) on 16 vCPUs (Intel Xeon).", "Together these used 26 vCPU-minutes."]}}